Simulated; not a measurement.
{"formula": "Sr2Cu3AgSb4", "space_group": "P-4m2", "property": "Bader charges", "method": {"name": "r²SCAN, with Bader's analysis of the density", "program": "our DFT code", "known_error": "In our tests on over 100 crystals, our DFT code's and VASP's mean charges of an element differed by 0.01 e in the median, and by about 0.3 e at most, in perchlorates, where our DFT code's match a calculation with all the electrons."}, "notes": ["Sites are numbered by element in the order of the structure's list, and are given only where an element's atoms differ by 0.05 e or more.", "A Bader charge is not an oxidation state: in a salt it's usually smaller, and in an alloy it also counts how the atoms share the space.", "Our own script averages the atoms' charges, and gives any maximum of the density on a bond between two like atoms of a non-metal or metalloid to those atoms.", "Electrons between the atoms, as in an electride, count as an atom's unless the density has a maximum there.", "The values leave out spin–orbit coupling."], "values": {"mean_charges_e": {"Sr": 1.43, "Cu": -0.12, "Ag": -0.23, "Sb": -0.57}, "charges_of_unlike_sites_e": {"Cu1": -0.01, "Cu2": -0.18, "Sb1": -0.37, "Sb2": -0.37, "Sb3": -0.76}, "mean_basin_volumes_Å3": {"Sr": 19.8, "Cu": 17.0, "Ag": 21.5, "Sb": 30.2}}, "structure": {"cell": {"a": 4.599, "c": 11.02}, "sites": [["Sr", "2g", 0, 0.5, 0.2432], ["Cu", "1a", 0, 0, 0], ["Cu", "2g", 0, 0.5, 0.6281], ["Ag", "1b", 0.5, 0.5, 0], ["Sb", "1c", 0.5, 0.5, 0.5], ["Sb", "1d", 0, 0, 0.5], ["Sb", "2g", 0, 0.5, 0.8605]], "relaxed_in": "r²SCAN", "starting_structure": "a calculated one from the Alexandria database"}, "ground_state": {"method": "r²SCAN", "program": "our DFT code", "energy_above_hull_meV_per_atom": 16, "magnetic_order": "none"}, "run_times": {"this_property": ["Our DFT code, r²SCAN single point with Bader charges (10 atoms, 384 k-points): 49 s on 4 vCPUs (AMD EPYC)."]}}